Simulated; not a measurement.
{"formula": "CoNiAs", "space_group": "Amm2", "property": "magnetic moments under pressure", "method": {"name": "r²SCAN, from cells of slightly less and more volume with the shape and atoms relaxed, at 0 K", "program": "dft", "known_error": "In our tests of r²SCAN on three strongly magnetic metals, the net moment's fall with pressure was within 12% of the measured one in two of them, but three times too small in YFe₂, and in 29 crystals whose d ln m/d ln V was 1 or more, another meta-GGA found no magnetic order in half, and typically differed by a factor of two in the rest."}, "notes": ["The remaining notes are on the crystal's structure and ground state.", "r²SCAN puts the magnetic metals Cr, Fe and Co too low in energy beside many of their compounds, so one that has been made can seem unstable, most of all where that element is among its competing phases.", "r²SCAN can give a metal moments that are too large, or that the real one lacks, and can choose the wrong order."], "caution": "The crystal's structure or ground state is in some doubt; see the notes after the results.", "values": {"log_moment_slope_with_log_volume": 2.79, "hydrostatic_bulk_modulus_GPa": 151}, "structure": {"cell": {"a": 3.513, "b": 10.289, "c": 6.078}, "sites": [["Co", "2a", 0, 0, 0], ["Co", "4d", 0, 0.208, 0.4221], ["Ni", "2b", 0.5, 0, 0.3503], ["Ni", "4e", 0.5, 0.126, 0.7366], ["As", "2a", 0, 0, 0.6028], ["As", "4e", 0.5, 0.1673, 0.1098]], "relaxed_in": "r²SCAN", "starting_structure": "a calculated one from the Materials Project"}, "ground_state": {"method": "r²SCAN", "program": "dft", "energy_above_hull_meV_per_atom": 112, "magnetic_order": "antiferromagnetic"}, "notes_on_the_results": {"notes": ["With 2% less and more volume (steps of 0.02 in ln V), and the shape and atoms relaxed, in the same magnetic order, the pressure changes by +3.21 and −2.85 GPa, which is a bulk modulus of 151 GPa. Each 1% of volume changes a by 0.49%, b by 0.26% and c by 0.25%.", "The integral of the spin density's size, which is 0.52 μB per atom, changes by −5.61% when squeezed and by +5.56% when stretched, so d ln m/d ln V is 2.79.", "The remaining notes are on the crystal's structure and ground state.", "The crystal's relaxation began in space group P-62m with 9 atoms in the primitive cell, and didn't keep that symmetry.", "Another structure of this formula, one from OQMD in space group P4/nmm, lies 40 meV per atom below the crystal."]}, "run_times": {"this_property": ["r²SCAN relaxation in a fixed cell, 6 runs (18 atoms, 384 k-points, spin-polarised): from 80 s (2 steps) to 3.8 min (6 steps) on 16 vCPUs (AMD EPYC), summing to 15 min."]}}